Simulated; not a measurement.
{"series": "Core levels after adsorption of aromatic rings on bare RuAl(110)", "what_changes": "the ring", "about": "These values are gathered from the members' own records, and the series may have further members that aren't given here. A pair of members is compared in the methods that have both. The methods disagree on it if two put it in opposite orders, each by more than any stated margin, and it's otherwise too close to tell if one is within that margin. Signs are counted likewise. A percentage is null where the mean size is within the margin. Agreement between methods doesn't show that they're right.", "quantities": [{"quantity": "N 1s binding energy from the Fermi level, in eV", "methods_and_checks": ["Plane-wave PAW DFT in VASP 6.6.1, as the difference of total energies with and without a core hole, corrected on a surface for the hole's periodic images. Each functional takes the same structure, which r²SCAN+rVV10 in our DFT code relaxed, mostly from a learned potential's proposal. Each element's binding energies are tied to one measured line, so the functionals' agreement on their size shows little, and it's their changes between members that test them. The runs have a frozen core, and on our test molecules r²SCAN's 2p shifts of Al, Si, P and S were on average 6 to 7% larger than all-electron PySCF's, by up to 0.6 eV, and some metals' were off by as large a share or more. A small shift whose initial- and final-state parts nearly cancel can be off by a larger one. A member with unlike atoms of an element gives the sort that its note names. Unless the quantity names an element, that atom can be of another element from one member to the next, as the one that binds comes first. Outside metals each face has its own zero, its vacuum level, so a change of binding energy between faces includes that of their potentials, and spectra wouldn't show it as it stands. Members can differ in their site and coverage, and their own records have the known errors."], "members": [{"member": "pyridine", "note": "1s of N in pyridine, bonded to 2 C, and to Al and Ru of the surface; its sort is unchecked against measurements", "r²SCAN": 398.35, "RPBE": 398.39, "PBEsol": 398.57}, {"member": "pyrrole", "note": "1s of N in pyrrole, bonded to H and 2 C, and to Al of the surface; its sort is unchecked against measurements", "r²SCAN": 399.62, "RPBE": 399.64, "PBEsol": 399.72}, {"member": "benzotriazole", "note": "1s of N in benzotriazole, bonded to C and N, and to Ru of the surface; its sort is unchecked against measurements", "r²SCAN": 399.32, "RPBE": 399.31, "PBEsol": 399.51}], "agreement": {"margin": 0.1, "all methods": {"on_each_member's_sign": {"agree": 3, "disagree": 0}, "on_each_pair's_order": {"agree": 3, "disagree": 0}}, "RPBE against r²SCAN": {"on_each_member's_sign": {"agree": 3, "disagree": 0}, "on_each_pair's_order": {"agree": 3, "disagree": 0}, "mean_difference": 0.0167, "mean_absolute_difference_as_percent_of_the_mean_size": 0.0, "mean_absolute_difference_in_changes_between_members_as_percent_of_their_mean_size": 3.9}, "PBEsol against r²SCAN": {"on_each_member's_sign": {"agree": 3, "disagree": 0}, "on_each_pair's_order": {"agree": 3, "disagree": 0}, "mean_difference": 0.17, "mean_absolute_difference_as_percent_of_the_mean_size": 0.0, "mean_absolute_difference_in_changes_between_members_as_percent_of_their_mean_size": 9.4}}}, {"quantity": "shift of the named atom's line from the free molecule's, in eV", "methods_and_checks": ["Plane-wave PAW DFT in VASP 6.6.1, as the difference of total energies with and without a core hole, corrected on a surface for the hole's periodic images. Each functional takes the same structure, which r²SCAN+rVV10 in our DFT code relaxed, mostly from a learned potential's proposal. Each element's binding energies are tied to one measured line, so the functionals' agreement on their size shows little, and it's their changes between members that test them. The runs have a frozen core, and on our test molecules r²SCAN's 2p shifts of Al, Si, P and S were on average 6 to 7% larger than all-electron PySCF's, by up to 0.6 eV, and some metals' were off by as large a share or more. A small shift whose initial- and final-state parts nearly cancel can be off by a larger one. A member with unlike atoms of an element gives the sort that its note names. Unless the quantity names an element, that atom can be of another element from one member to the next, as the one that binds comes first. Outside metals each face has its own zero, its vacuum level, so a change of binding energy between faces includes that of their potentials, and spectra wouldn't show it as it stands. Members can differ in their site and coverage, and their own records have the known errors."], "members": [{"member": "pyridine", "note": "1s of N in pyridine, bonded to 2 C, and to Al and Ru of the surface; counted from free pyridine's N bonded to 2 C; its sort is unchecked against measurements", "r²SCAN": -1.49, "RPBE": -1.52, "PBEsol": -1.31}, {"member": "pyrrole", "note": "1s of N in pyrrole, bonded to H and 2 C, and to Al of the surface; counted from free pyrrole's N bonded to H and 2 C; its sort is unchecked against measurements", "r²SCAN": -1.81, "RPBE": -1.87, "PBEsol": -1.72}, {"member": "thiophene", "note": "2p3/2 of S in thiophene, bonded to 2 C, and to Ru and Al of the surface; counted from free thiophene's S bonded to 2 C; its sort is unchecked against measurements", "r²SCAN": -1.99, "RPBE": -2.06, "PBEsol": -1.91}, {"member": "benzotriazole", "note": "1s of N in benzotriazole, bonded to C and N, and to Ru of the surface; counted from free benzotriazole's N bonded to N and C; its sort is unchecked against measurements", "r²SCAN": -1.12, "RPBE": -1.15, "PBEsol": -0.96}], "agreement": {"margin": 0.1, "all methods": {"on_each_member's_sign": {"agree": 4, "disagree": 0}, "on_each_pair's_order": {"agree": 6, "disagree": 0}}, "RPBE against r²SCAN": {"on_each_member's_sign": {"agree": 4, "disagree": 0}, "on_each_pair's_order": {"agree": 6, "disagree": 0}, "mean_difference": -0.0475, "mean_absolute_difference_as_percent_of_the_mean_size": 3.0, "mean_absolute_difference_in_changes_between_members_as_percent_of_their_mean_size": 5.1}, "PBEsol against r²SCAN": {"on_each_member's_sign": {"agree": 4, "disagree": 0}, "on_each_pair's_order": {"agree": 6, "disagree": 0}, "mean_difference": 0.128, "mean_absolute_difference_as_percent_of_the_mean_size": 8.0, "mean_absolute_difference_in_changes_between_members_as_percent_of_their_mean_size": 12.6}}}, {"quantity": "C 1s binding energy from the Fermi level, in eV", "methods_and_checks": ["Plane-wave PAW DFT in VASP 6.6.1, as the difference of total energies with and without a core hole, corrected on a surface for the hole's periodic images. Each functional takes the same structure, which r²SCAN+rVV10 in our DFT code relaxed, mostly from a learned potential's proposal. Each element's binding energies are tied to one measured line, so the functionals' agreement on their size shows little, and it's their changes between members that test them. The runs have a frozen core, and on our test molecules r²SCAN's 2p shifts of Al, Si, P and S were on average 6 to 7% larger than all-electron PySCF's, by up to 0.6 eV, and some metals' were off by as large a share or more. A small shift whose initial- and final-state parts nearly cancel can be off by a larger one. A member with unlike atoms of an element gives the sort that its note names. Unless the quantity names an element, that atom can be of another element from one member to the next, as the one that binds comes first. Outside metals each face has its own zero, its vacuum level, so a change of binding energy between faces includes that of their potentials, and spectra wouldn't show it as it stands. Members can differ in their site and coverage, and their own records have the known errors."], "members": [{"member": "pyridine", "note": "1s of C in pyridine, bonded to H, N and C, and to Al and Ru of the surface; its sort is unchecked against measurements", "r²SCAN": 284.98, "RPBE": 284.99, "PBEsol": 285.11}, {"member": "pyrrole", "note": "1s of C in pyrrole, bonded to H, C and N, and to Ru of the surface; its sort is unchecked against measurements", "r²SCAN": 284.9, "RPBE": 284.93, "PBEsol": 285.04}, {"member": "thiophene", "note": "1s of C in thiophene, bonded to H, C and S, and to Ru of the surface; its sort is unchecked against measurements", "r²SCAN": 284.23, "RPBE": 284.28, "PBEsol": 284.41}, {"member": "benzotriazole", "note": "1s of C in benzotriazole, bonded to H and 2 C, and to Ru of the surface; its sort is unchecked against measurements", "r²SCAN": 284.4, "RPBE": 284.42, "PBEsol": 284.53}], "agreement": {"margin": 0.1, "all methods": {"on_each_member's_sign": {"agree": 4, "disagree": 0}, "on_each_pair's_order": {"agree": 5, "disagree": 0, "too_close_to_tell": 1}}, "RPBE against r²SCAN": {"on_each_member's_sign": {"agree": 4, "disagree": 0}, "on_each_pair's_order": {"agree": 5, "disagree": 0, "too_close_to_tell": 1}, "mean_difference": 0.0275, "mean_absolute_difference_as_percent_of_the_mean_size": 0.0, "mean_absolute_difference_in_changes_between_members_as_percent_of_their_mean_size": 4.7}, "PBEsol against r²SCAN": {"on_each_member's_sign": {"agree": 4, "disagree": 0}, "on_each_pair's_order": {"agree": 5, "disagree": 0, "too_close_to_tell": 1}, "mean_difference": 0.145, "mean_absolute_difference_as_percent_of_the_mean_size": 0.1, "mean_absolute_difference_in_changes_between_members_as_percent_of_their_mean_size": 5.8}}}, {"quantity": "shift from the substrate's own line, of a surface atom that the species has changed, in eV", "methods_and_checks": ["Plane-wave PAW DFT in VASP 6.6.1, as the difference of total energies with and without a core hole, corrected on a surface for the hole's periodic images. Each functional takes the same structure, which r²SCAN+rVV10 in our DFT code relaxed, mostly from a learned potential's proposal. Each element's binding energies are tied to one measured line, so the functionals' agreement on their size shows little, and it's their changes between members that test them. The runs have a frozen core, and on our test molecules r²SCAN's 2p shifts of Al, Si, P and S were on average 6 to 7% larger than all-electron PySCF's, by up to 0.6 eV, and some metals' were off by as large a share or more. A small shift whose initial- and final-state parts nearly cancel can be off by a larger one. A member with unlike atoms of an element gives the sort that its note names. Unless the quantity names an element, that atom can be of another element from one member to the next, as the one that binds comes first. Outside metals each face has its own zero, its vacuum level, so a change of binding energy between faces includes that of their potentials, and spectra wouldn't show it as it stands. Members can differ in their site and coverage, and their own records have the known errors."], "members": [{"member": "pyridine", "note": "3d5/2 of surface Ru bonded to 6 Al and 4 Ru, and to 2 C of the species; its sort is unchecked against measurements", "r²SCAN": 0.26, "RPBE": 0.24, "PBEsol": 0.25}, {"member": "pyrrole", "note": "3d5/2 of surface Ru bonded to 6 Al and 4 Ru, and to 2 C of the species; its sort is unchecked against measurements", "r²SCAN": 0.26, "RPBE": 0.25, "PBEsol": 0.24}, {"member": "thiophene", "note": "3d5/2 of surface Ru bonded to 6 Al and 4 Ru, and to C of the species; its sort is unchecked against measurements", "r²SCAN": 0.16, "RPBE": 0.14, "PBEsol": 0.14}, {"member": "benzotriazole", "note": "3d5/2 of surface Ru bonded to 6 Al and 4 Ru, and to N of the species; its sort is unchecked against measurements", "r²SCAN": 0.17, "RPBE": 0.15, "PBEsol": 0.17}], "agreement": {"margin": 0.1, "all methods": {"on_each_member's_sign": {"agree": 4, "disagree": 0}, "on_each_pair's_order": {"agree": 0, "disagree": 0, "too_close_to_tell": 6}}, "RPBE against r²SCAN": {"on_each_member's_sign": {"agree": 4, "disagree": 0}, "on_each_pair's_order": {"agree": 0, "disagree": 0, "too_close_to_tell": 6}, "mean_difference": -0.0175, "mean_absolute_difference_as_percent_of_the_mean_size": 8.2, "mean_absolute_difference_in_changes_between_members_as_percent_of_their_mean_size": null}, "PBEsol against r²SCAN": {"on_each_member's_sign": {"agree": 4, "disagree": 0}, "on_each_pair's_order": {"agree": 0, "disagree": 0, "too_close_to_tell": 6}, "mean_difference": -0.0125, "mean_absolute_difference_as_percent_of_the_mean_size": 5.9, "mean_absolute_difference_in_changes_between_members_as_percent_of_their_mean_size": null}}}]}